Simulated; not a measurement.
{"series": "Permittivity and gap: perovskite ATiO₃ with 4 K for A and 4 Ta for Ti in 8 formula units, with its cations in a quasi-random order, stress-free", "what_changes": "A", "about": "These values are gathered from the members' own records, and the series may have further members that aren't given here. A pair of members is compared in the methods that have both. The methods disagree on it if two put it in opposite orders, each by more than any stated margin, and it's otherwise too close to tell if one is within that margin. Signs are counted likewise. A percentage is null where the mean size is within the margin. Agreement between methods doesn't show that they're right.", "quantities": [{"quantity": "1000 over the mean static permittivity", "methods_and_checks": [{"for": ["Ba"], "about": "DFT in VASP at 0 K, in small ordered cells, from structures that the learned potential PET-MAD proposed. Each functional has its own relaxations. A ferroelectric cell's permittivity is that of one frozen domain. So a dopant or strain that makes it more polar can lower it here, and yet raise it at room temperature, by bringing the Curie point nearer. No such permittivity has a check against measurements. Of the checks against measurements that bear on such cells, r²SCAN+rVV10 passed 2 and missed 3, as the members' records say. It missed the check of changes with doping and alloying. A doped cell is one arrangement in one shape of cell, either of which can decide the sign of a change."}, {"for": ["Ca"], "about": "DFT in VASP at 0 K, in small ordered cells, from structures that the learned potential PET-MAD proposed. Each functional has its own relaxations. A ferroelectric cell's permittivity is that of one frozen domain. So a dopant or strain that makes it more polar can lower it here, and yet raise it at room temperature, by bringing the Curie point nearer. No such permittivity has a check against measurements. Of the checks against measurements that bear on such cells, r²SCAN+rVV10 passed 2 and missed 3, as the members' records say. It missed the check of changes with doping and alloying. A doped cell is one arrangement in one shape of cell, either of which can decide the sign of a change. Undoped CaTiO₃'s permittivity in r²SCAN+rVV10 is about 290 to 590 along its axes, against a measured 170 at room temperature (quoted by Železný and others)."}], "members": [{"member": "Ba", "note": "As the cell repeats, its added K and Ta atoms form an endless network of sites under 4 Å apart. Its own record lists a doubt.", "r²SCAN+rVV10": 12.5, "PBEsol": 11.2, "LDA": 11.7}, {"member": "Ca", "note": "As the cell repeats, its added K and Ta atoms form an endless network of sites under 4 Å apart. Its own record lists a doubt."}]}, {"quantity": "the permittivity between fields of ±1 MV/cm along the most polarisable axis", "methods_and_checks": ["DFT in VASP at 0 K, in small ordered cells, from structures that the learned potential PET-MAD proposed. Each functional has its own relaxations. Of the checks against measurements that bear on such cells, r²SCAN+rVV10 passed none and missed 1, as the members' records say. A doped cell is one arrangement in one shape of cell, either of which can decide the sign of a change."], "members": [{"member": "Ba", "note": "As the cell repeats, its added K and Ta atoms form an endless network of sites under 4 Å apart. The field switches it in r²SCAN+rVV10. Its own record lists a doubt.", "r²SCAN+rVV10": 104.0, "LDA": 92.8}, {"member": "Ca", "note": "As the cell repeats, its added K and Ta atoms form an endless network of sites under 4 Å apart. The field switches it in PBEsol. Its own record lists a doubt."}]}, {"quantity": "the gap, in eV", "methods_and_checks": ["DFT in VASP at 0 K, in small ordered cells, from structures that the learned potential PET-MAD proposed. Each functional has its own relaxations, but for the hybrids and any G₀W₀, which are on the r²SCAN+rVV10 structures. Of the checks against measurements that bear on such cells, HSE06 passed 1 and missed none, as the members' records say. A doped cell is one arrangement in one shape of cell, either of which can decide the sign of a change."], "members": [{"member": "Ba", "note": "As the cell repeats, its added K and Ta atoms form an endless network of sites under 4 Å apart. Its own record lists a doubt.", "r²SCAN+rVV10": 2.43, "PBEsol": 2.0, "LDA": 1.9, "HSE06": 3.46, "dielectric-dependent hybrid": 3.6}, {"member": "Ca", "note": "As the cell repeats, its added K and Ta atoms form an endless network of sites under 4 Å apart. Its own record lists a doubt.", "r²SCAN+rVV10": 2.63, "PBEsol": 2.28, "LDA": 2.23, "HSE06": 3.71, "dielectric-dependent hybrid": 3.82}], "agreement": {"margin": 0.02, "all methods": {"on_each_member's_sign": {"agree": 2, "disagree": 0}, "on_each_pair's_order": {"agree": 1, "disagree": 0}}, "PBEsol against r²SCAN+rVV10": {"on_each_member's_sign": {"agree": 2, "disagree": 0}, "on_each_pair's_order": {"agree": 1, "disagree": 0}, "mean_difference": -0.39, "mean_absolute_difference_as_percent_of_the_mean_size": 15.4, "mean_absolute_difference_in_changes_between_members_as_percent_of_their_mean_size": 40.0}, "LDA against r²SCAN+rVV10": {"on_each_member's_sign": {"agree": 2, "disagree": 0}, "on_each_pair's_order": {"agree": 1, "disagree": 0}, "mean_difference": -0.465, "mean_absolute_difference_as_percent_of_the_mean_size": 18.4, "mean_absolute_difference_in_changes_between_members_as_percent_of_their_mean_size": 65.0}, "HSE06 against r²SCAN+rVV10": {"on_each_member's_sign": {"agree": 2, "disagree": 0}, "on_each_pair's_order": {"agree": 1, "disagree": 0}, "mean_difference": 1.05, "mean_absolute_difference_as_percent_of_the_mean_size": 41.7, "mean_absolute_difference_in_changes_between_members_as_percent_of_their_mean_size": 25.0}, "dielectric-dependent hybrid against r²SCAN+rVV10": {"on_each_member's_sign": {"agree": 2, "disagree": 0}, "on_each_pair's_order": {"agree": 1, "disagree": 0}, "mean_difference": 1.18, "mean_absolute_difference_as_percent_of_the_mean_size": 46.6, "mean_absolute_difference_in_changes_between_members_as_percent_of_their_mean_size": 10.0}}}]}